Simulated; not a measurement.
{"material": "Cu(001) on RuB₂(110) (ruthenium diboride structure)", "family": "metal films on borides", "design": {"metal": "Cu(001)", "substrate": "RuB2(110)"}, "interface": "Cu(001) on RuB₂(110) (ruthenium diboride structure)", "metal_structure": "fcc", "model": "A clean film on a clean face, at 0 K. It is strained to a common cell with at least six of its atoms to a layer, and never to a smaller one or a multiple of that, even where the two lattices match, so it usually meets the face at many different sites. The work of adhesion is the work to part them, or twice the metal's surface energy if that is less. The contact angle follows from it by the Young–Dupré equation.", "method": "r²SCAN+rVV10 with PAW at 450 eV, in the DFT code. The learned potential PET-MAD searched for the face's reconstruction and the film's placing, and DFT relaxed the lowest that it found, with the ceramic's lower half held and the film's outer layers rigid. There is no dipole correction. Each material's crystal and surface energy, and an insulator's band edges, were calculated once beforehand, and aren't among this design's timed runs.", "check_against_measurements": {"summary": "The work of adhesion was compared with published wetting, mostly read at second hand (Samsonov 1973, Passerone 2006 and 2007, and others). Nearly all is of liquid drops, whose works were divided by 0.78, the median ratio of the liquids' measured tensions to the calculated surface energies. On 18 pairs, changes were 1.21 J/m² off, against 1.36 for predicting none. All 18 were calculated to wet fully, though 13 were measured at over 90°, perhaps on oxidised faces. Each value is then twice the metal's surface energy, whatever the substrate. With one disputed pair, Cu on TiB₂, the method is no better than predicting no change. The height is unchecked. Those pairs are all on TiB₂, ZrB₂ and HfB₂, so the other borides are unchecked, as are films of Sb, Bi and compounds.", "properties": {"work of adhesion": {"bar": "missed, with an error in a change of 1.21 J/m² where at most 0.45 was allowed, and 55% of signs right where 80% were needed", "least_change_taken_as_resolved": "1.3 J/m²"}}}, "work_of_adhesion_J_per_m2": 3.48, "work_to_part_J_per_m2": 3.48, "work_to_part_before_sides_relax_J_per_m2": 3.87, "work_to_part_by_PET_MAD_J_per_m2": 2.96, "contact_angle_degrees": 44, "metal_surface_energy_J_per_m2": 2.02, "ceramic_surface_energy_mean_of_both_faces_J_per_m2": 2.53, "first_layer_above_highest_ceramic_atom_angstrom": 1.65, "first_layer_to_nearest_ceramic_atom": {"Cu–B": {"least_angstrom": 2.01, "mean_angstrom": 2.16}, "Cu–Ru": {"least_angstrom": 2.55, "mean_angstrom": 2.68}}, "in_the_top_angstrom_of_a_cell_of_the_bare_face": "4 B and 2 Ru", "area_angstrom2": 87.9, "film_principal_strains": [0.0608, -0.0663], "angle_as_laid_between_film_shortest_in_plane_bond_and_face_shortest_repeat_degrees": 8.5, "k_mesh": [4, 2, 1], "crystals": ["RuB₂ is indexed in Pmmn, with a = 2.862 Å, b = 4.634 Å, c = 4.035 Å, as DFT relaxed it. It started from the Crystallography Open Database's entry 1510818, which PET-MAD relaxed first."], "structure_relaxed_by_PET_MAD": {"cell_angstrom": [[-5.447, 4.035, 0.0], [-5.447, -12.104, 0.0], [0.0, 0.0, 26.391]], "elements": ["B", "B", "B", "B", "B", "B", "B", "B", "Ru", "Ru", "Ru", "Ru", "Ru", "Ru", "Ru", "Ru", "B", "B", "B", "B", "B", "B", "B", "B", "B", "B", "B", "B", "B", "B", "B", "B", "Ru", "Ru", "Ru", "Ru", "Ru", "Ru", "Ru", "Ru", "B", "B", "B", "B", "B", "B", "B", "B", "B", "B", "B", "B", "B", "B", "B", "B", "Ru", "Ru", "Ru", "Ru", "Ru", "Ru", "Ru", "Ru", "B", "B", "B", "B", "B", "B", "B", "B", "B", "B", "B", "B", "B", "B", "B", "B", "Ru", "Ru", "Ru", "Ru", "Ru", "Ru", "Ru", "Ru", "B", "B", "B", "B", "B", "B", "B", "B", "Cu", "Cu", "Cu", "Cu", "Cu", "Cu", "Cu", "Cu", "Cu", "Cu", "Cu", "Cu", "Cu", "Cu", "Cu", "Cu", "Cu", "Cu", "Cu", "Cu", "Cu", "Cu", "Cu", "Cu", "Cu", "Cu", "Cu", "Cu", "Cu", "Cu", "Cu", "Cu", "Cu", "Cu", "Cu", "Cu", "Cu", "Cu", "Cu", "Cu", "Cu", "Cu", "Cu", "Cu", "Cu", "Cu", "Cu", "Cu", "Cu", "Cu", "Cu", "Cu", "Cu", "Cu", "Cu", "Cu"], "positions_angstrom": [[-7.119, -6.628, 5.5], [-7.119, -2.593, 5.5], [-7.119, -10.663, 5.5], [-1.672, -2.593, 5.5], [-4.396, -9.51, 5.5], [-4.396, -5.475, 5.5], [-4.396, 2.594, 5.5], [-4.396, -1.441, 5.5], [-7.941, -4.648, 5.904], [-2.494, -4.648, 5.904], [-7.941, -8.683, 5.904], [-2.494, -0.614, 5.904], [-5.218, -11.49, 5.906], [-5.218, -7.455, 5.906], [-5.218, 0.614, 5.906], [-5.218, -3.42, 5.906], [-5.989, -5.476, 6.182], [-5.989, -1.441, 6.182], [-5.989, -9.51, 6.182], [-5.989, 2.594, 6.182], [-8.714, -6.627, 6.18], [-3.267, -6.627, 6.18], [-3.267, 1.442, 6.18], [-3.267, -2.593, 6.18], [-5.612, -6.604, 7.791], [-5.612, -2.57, 7.791], [-5.612, -10.639, 7.791], [-5.612, 1.465, 7.791], [-8.335, -5.5, 7.791], [-2.888, -5.5, 7.791], [-8.335, -9.535, 7.791], [-2.888, -1.465, 7.791], [-6.379, -4.644, 8.297], [-6.379, -0.609, 8.297], [-6.379, -8.679, 8.297], [-0.932, -0.609, 8.297], [-9.101, -7.46, 8.296], [-3.655, -7.46, 8.296], [-3.655, 0.609, 8.296], [-3.655, -3.425, 8.296], [-4.43, -9.532, 8.753], [-4.43, -5.498, 8.753], [-4.43, 2.572, 8.753], [-4.43, -1.463, 8.753], [-7.154, -6.607, 8.753], [-7.154, -2.572, 8.753], [-7.154, -10.642, 8.753], [-1.707, -2.572, 8.753], [-9.535, -6.61, 10.218], [-4.106, -6.599, 10.232], [-4.103, 1.465, 10.233], [-4.098, -2.571, 10.227], [-6.812, -5.503, 10.229], [-6.833, -1.462, 10.226], [-6.828, -9.539, 10.221], [-1.366, -1.47, 10.235], [-4.875, -8.682, 10.674], [-4.882, -4.652, 10.71], [-4.864, 3.416, 10.725], [-4.881, -0.612, 10.693], [-7.586, -7.466, 10.703], [-7.62, -3.416, 10.688], [-2.164, 0.611, 10.698], [-2.149, -3.421, 10.712], [-8.36, -5.513, 11.164], [-2.93, -5.494, 11.212], [-8.368, -9.538, 11.21], [-2.922, -1.477, 11.187], [-5.642, -6.612, 11.221], [-5.656, -2.562, 11.169], [-5.641, -10.637, 11.152], [-5.641, 1.465, 11.226], [-7.982, -6.599, 12.729], [-8.034, -2.557, 12.747], [-2.576, 1.447, 12.736], [-2.572, -2.561, 12.764], [-5.26, -9.541, 12.678], [-5.289, -5.53, 12.768], [-5.278, 2.542, 12.777], [-5.31, -1.462, 12.717], [-8.782, -4.631, 13.056], [-3.362, -4.615, 13.12], [-8.752, -8.669, 13.171], [-3.343, -0.594, 13.083], [-6.065, -7.5, 13.172], [-6.082, -3.455, 13.045], [-6.018, -11.51, 13.052], [-6.079, 0.582, 13.15], [-6.869, -5.454, 13.653], [-6.891, -1.475, 13.642], [-6.834, -9.56, 13.49], [-1.42, -1.429, 13.698], [-9.574, -6.607, 13.539], [-4.118, -6.649, 13.724], [-4.127, 1.44, 13.737], [-4.217, -2.583, 13.586], [-11.536, -10.364, 15.509], [-14.814, -7.975, 15.465], [-13.892, -10.411, 15.237], [-13.814, -13.764, 15.399], [-17.013, -8.895, 15.475], [-16.142, -11.283, 15.446], [-16.276, -13.856, 15.269], [-15.489, -16.35, 15.35], [-18.427, -12.184, 15.317], [-18.659, -14.71, 15.199], [-17.86, -17.105, 15.456], [-12.414, -8.007, 15.358], [-21.014, -15.227, 15.424], [-14.749, -5.522, 15.558], [-10.826, -8.63, 17.3], [-13.469, -6.673, 17.273], [-13.137, -9.253, 17.304], [-12.777, -11.794, 17.248], [-15.852, -7.2, 17.414], [-15.446, -9.788, 17.265], [-15.047, -12.456, 17.251], [-14.677, -15.032, 17.283], [-17.781, -10.446, 17.257], [-17.381, -12.99, 17.316], [-17.025, -15.521, 17.21], [-16.619, -18.114, 17.287], [-19.728, -13.557, 17.186], [-19.361, -16.089, 17.274], [-11.762, -10.238, 19.11], [-14.486, -8.22, 19.11], [-14.096, -10.814, 19.11], [-13.707, -13.408, 19.11], [-16.82, -8.796, 19.11], [-16.431, -11.39, 19.11], [-16.042, -13.984, 19.11], [-15.653, -16.578, 19.11], [-18.765, -11.967, 19.11], [-18.376, -14.56, 19.11], [-17.987, -17.154, 19.11], [-12.151, -7.644, 19.11], [-20.71, -15.137, 19.11], [-14.875, -5.626, 19.11], [-10.789, -8.652, 20.891], [-13.513, -6.635, 20.891], [-13.124, -9.229, 20.891], [-12.735, -11.822, 20.891], [-15.847, -7.211, 20.891], [-15.458, -9.805, 20.891], [-15.069, -12.399, 20.891], [-14.68, -14.993, 20.891], [-17.792, -10.382, 20.891], [-17.404, -12.975, 20.891], [-17.014, -15.569, 20.891], [-16.625, -18.163, 20.891], [-19.738, -13.552, 20.891], [-19.349, -16.145, 20.891]]}, "structure_relaxed_by_DFT": {"cell_angstrom": [[-5.447, 4.035, 0.0], [-5.447, -12.104, 0.0], [0.0, 0.0, 26.391]], "elements": ["B", "B", "B", "B", "B", "B", "B", "B", "Ru", "Ru", "Ru", "Ru", "Ru", "Ru", "Ru", "Ru", "B", "B", "B", "B", "B", "B", "B", "B", "B", "B", "B", "B", "B", "B", "B", "B", "Ru", "Ru", "Ru", "Ru", "Ru", "Ru", "Ru", "Ru", "B", "B", "B", "B", "B", "B", "B", "B", "B", "B", "B", "B", "B", "B", "B", "B", "Ru", "Ru", "Ru", "Ru", "Ru", "Ru", "Ru", "Ru", "B", "B", "B", "B", "B", "B", "B", "B", "B", "B", "B", "B", "B", "B", "B", "B", "Ru", "Ru", "Ru", "Ru", "Ru", "Ru", "Ru", "Ru", "B", "B", "B", "B", "B", "B", "B", "B", "Cu", "Cu", "Cu", "Cu", "Cu", "Cu", "Cu", "Cu", "Cu", "Cu", "Cu", "Cu", "Cu", "Cu", "Cu", "Cu", "Cu", "Cu", "Cu", "Cu", "Cu", "Cu", "Cu", "Cu", "Cu", "Cu", "Cu", "Cu", "Cu", "Cu", "Cu", "Cu", "Cu", "Cu", "Cu", "Cu", "Cu", "Cu", "Cu", "Cu", "Cu", "Cu", "Cu", "Cu", "Cu", "Cu", "Cu", "Cu", "Cu", "Cu", "Cu", "Cu", "Cu", "Cu", "Cu", "Cu"], "positions_angstrom": [[-7.119, -6.628, 5.5], [-7.119, -2.593, 5.5], [-7.119, -10.663, 5.5], [-1.672, -2.593, 5.5], [-4.396, -9.51, 5.5], [-4.396, -5.475, 5.5], [-4.396, 2.594, 5.5], [-4.396, -1.441, 5.5], [-7.941, -4.648, 5.904], [-2.494, -4.648, 5.904], [-7.941, -8.683, 5.904], [-2.494, -0.614, 5.904], [-5.218, -11.49, 5.906], [-5.218, -7.455, 5.906], [-5.218, 0.614, 5.906], [-5.218, -3.42, 5.906], [-5.989, -5.476, 6.182], [-5.989, -1.441, 6.182], [-5.989, -9.51, 6.182], [-5.989, 2.594, 6.182], [-8.714, -6.627, 6.18], [-3.267, -6.627, 6.18], [-3.267, 1.442, 6.18], [-3.267, -2.593, 6.18], [-5.612, -6.604, 7.791], [-5.612, -2.57, 7.791], [-5.612, -10.639, 7.791], [-5.612, 1.465, 7.791], [-8.335, -5.5, 7.791], [-2.888, -5.5, 7.791], [-8.335, -9.535, 7.791], [-2.888, -1.465, 7.791], [-6.379, -4.644, 8.297], [-6.379, -0.609, 8.297], [-6.379, -8.679, 8.297], [-0.932, -0.609, 8.297], [-9.101, -7.46, 8.296], [-3.655, -7.46, 8.296], [-3.655, 0.609, 8.296], [-3.655, -3.425, 8.296], [-4.43, -9.532, 8.753], [-4.43, -5.498, 8.753], [-4.43, 2.572, 8.753], [-4.43, -1.463, 8.753], [-7.154, -6.607, 8.753], [-7.154, -2.572, 8.753], [-7.154, -10.642, 8.753], [-1.707, -2.572, 8.753], [-9.526, -6.602, 10.222], [-4.099, -6.593, 10.232], [-4.093, 1.469, 10.235], [-4.09, -2.565, 10.23], [-6.807, -5.506, 10.232], [-6.826, -1.469, 10.228], [-6.82, -9.545, 10.225], [-1.358, -1.473, 10.237], [-4.87, -8.674, 10.687], [-4.875, -4.644, 10.708], [-4.855, 3.424, 10.716], [-4.875, -0.606, 10.699], [-7.576, -7.468, 10.706], [-7.612, -3.421, 10.694], [-2.156, 0.604, 10.695], [-2.137, -3.427, 10.709], [-8.349, -5.512, 11.174], [-2.918, -5.493, 11.21], [-8.356, -9.541, 11.212], [-2.906, -1.48, 11.19], [-5.629, -6.603, 11.222], [-5.644, -2.561, 11.175], [-5.63, -10.635, 11.158], [-5.627, 1.469, 11.224], [-7.966, -6.597, 12.729], [-8.019, -2.563, 12.736], [-2.549, 1.444, 12.732], [-2.542, -2.561, 12.766], [-5.245, -9.529, 12.69], [-5.272, -5.517, 12.765], [-5.258, 2.553, 12.773], [-5.288, -1.453, 12.717], [-8.758, -4.63, 13.045], [-3.332, -4.617, 13.1], [-8.726, -8.67, 13.13], [-3.311, -0.59, 13.06], [-6.043, -7.492, 13.141], [-6.055, -3.438, 13.039], [-5.985, -11.507, 13.032], [-6.046, 0.586, 13.134], [-6.842, -5.454, 13.663], [-6.874, -1.472, 13.625], [-6.804, -9.578, 13.528], [-1.394, -1.429, 13.692], [-9.541, -6.595, 13.555], [-4.095, -6.64, 13.73], [-4.093, 1.455, 13.718], [-4.183, -2.573, 13.591], [-11.554, -10.353, 15.499], [-14.85, -7.948, 15.427], [-13.916, -10.337, 15.259], [-13.833, -13.747, 15.403], [-17.013, -8.921, 15.46], [-16.105, -11.34, 15.442], [-16.282, -13.892, 15.294], [-15.489, -16.355, 15.317], [-18.419, -12.155, 15.301], [-18.65, -14.693, 15.22], [-17.866, -17.09, 15.451], [-12.436, -7.971, 15.334], [-21.009, -15.202, 15.422], [-14.757, -5.499, 15.53], [-10.832, -8.634, 17.265], [-13.492, -6.654, 17.242], [-13.138, -9.231, 17.283], [-12.783, -11.8, 17.217], [-15.861, -7.197, 17.382], [-15.454, -9.793, 17.241], [-15.052, -12.473, 17.246], [-14.684, -15.034, 17.251], [-17.786, -10.455, 17.226], [-17.392, -12.996, 17.291], [-17.03, -15.528, 17.196], [-16.632, -18.118, 17.259], [-19.74, -13.549, 17.16], [-19.372, -16.084, 17.25], [-11.769, -10.237, 19.064], [-14.493, -8.22, 19.064], [-14.104, -10.814, 19.064], [-13.714, -13.408, 19.064], [-16.827, -8.796, 19.064], [-16.438, -11.39, 19.064], [-16.049, -13.984, 19.064], [-15.66, -16.578, 19.064], [-18.772, -11.967, 19.064], [-18.383, -14.56, 19.064], [-17.994, -17.154, 19.064], [-12.158, -7.644, 19.064], [-20.718, -15.137, 19.064], [-14.882, -5.626, 19.064], [-10.796, -8.652, 20.844], [-13.52, -6.635, 20.844], [-13.131, -9.229, 20.844], [-12.742, -11.822, 20.844], [-15.854, -7.211, 20.844], [-15.465, -9.805, 20.844], [-15.076, -12.399, 20.844], [-14.687, -14.993, 20.844], [-17.8, -10.381, 20.844], [-17.411, -12.975, 20.844], [-17.022, -15.569, 20.844], [-16.632, -18.163, 20.844], [-19.745, -13.552, 20.844], [-19.356, -16.145, 20.844]]}, "notes_on_the_results": {"warnings": ["The ceramic's highest atom, from which the height is taken, is one B that stands 0.24 Å higher than the top of the bare face. It needn't have risen alone."]}, "run_times": ["search of a film's placings with PET-MAD (152 atoms): 110 s on 16 vCPUs (AMD EPYC).", "r²SCAN+rVV10 relaxation of a slab, 5 runs (56 to 152 atoms): 36 to 450 s each on 16 vCPUs (AMD EPYC, Intel Xeon)."]}